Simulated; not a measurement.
{"formula": "YbCN2", "space_group": "Pnma", "property": "refractive index and optical absorption", "method": {"name": "r²SCAN with spin–orbit coupling, by independent particles, with the shift that would give HSE06's gap without the coupling, and without excitons, local fields or phonons", "program": "dft", "known_error": "We have no test on compounds of ytterbium, and in our tests on 54 other crystals with direct gaps over 1.2 eV, it missed the refractive index measured below the gap by 3% on average."}, "notes": ["Each transition is smeared by 0.1 eV, which limits how well an onset is placed.", "HSE06 puts ytterbium's filled 4f levels too high, so a gap that starts from them is too narrow, and far too narrow with the coupling.", "The remaining notes are on the crystal's structure and ground state.", "r²SCAN binds trivalent Yb too weakly, by about 0.6 eV for each Yb atom beyond its usual error, and divalent YbCl₂ by 0.4, in our tests against measurement.", "r²SCAN puts ytterbium's filled 4f states too high, so the real gap may be much wider than r²SCAN's.", "The ground state's two gaps alone don't show whether spin–orbit coupling has inverted the bands.", "With spin–orbit coupling a gap in r²SCAN is usually too narrow, unless the bands are inverted, so it needn't be nearer the real one than the gap without."], "caution": "Some of these results are doubtful; see the notes after them.", "values": {"refractive_index_at_long_wavelengths": 2.46, "electronic_permittivity": 6.07, "refractive_index_at_589_nm": 3.24, "refractive_index_at_589_nm_by_polarisation": {"along a": 3.23, "along b": 2.98, "along c": 3.5}, "birefringence_at_long_wavelengths": 0.429, "birefringence_at_589_nm": 0.525, "abbe_number": null, "onset_of_direct_absorption_at_1_per_μm_eV": 2.14, "onset_above_band_gap_eV": 0.09, "onset_of_direct_absorption_at_10_per_μm_eV": 2.24, "direct_absorption_at_589_nm_per_μm": 0, "efficiency_of_an_ideal_solar_cell_0.5_μm_thick_by_direct_absorption_percent": 18.8}, "structure": {"cell": {"a": 11.749, "b": 3.643, "c": 5.14}, "sites": [["Yb", "4c", 0.1314, 0.25, 0.0897], ["C", "4c", 0.3786, 0.25, 0.0933], ["N", "4c", 0.3234, 0.25, 0.8881], ["N", "4c", 0.4314, 0.25, 0.3004]], "relaxed_in": "r²SCAN", "starting_structure": "a guess, made by putting other elements into another crystal's structure, and relaxing or resizing it with learned potentials"}, "ground_state": {"method": "r²SCAN", "program": "dft", "energy_above_hull_meV_per_atom": 9, "magnetic_order": "none"}, "notes_on_the_results": {"notes": ["The shift to HSE06's gap, of 1.87 eV, is probably set by d or f levels. It would then be false for the other transitions, and this spectrum far from the real one.", "Every transition is moved up by 1.87 eV, which without the coupling would make the least direct gap 2.54 eV, as in HSE06. The coupling narrows r²SCAN's least direct gap by 0.40 eV, to 0.27 eV, which the shift makes 2.14 eV. It narrows r²SCAN's band gap by 0.37 eV, and the same change turns the 2.43 eV in HSE06 into 2.05 eV.", "Up to 9 eV, the mean ε₂, smoothed by 0.1 eV, has peaks of 8.3 at 2.9 eV, 3.7 at 4.3 eV and 5.4 at 7.8 eV.", "The mean index rises by 0.2050 from 656 to 486 nm, for an Abbe number of 11.0, which doesn't count, since the crystal absorbs at or near those wavelengths.", "Sunlight (AM1.5G) offers 13.4 mA/cm² above the band gap of 2.05 eV, of which a film 500 nm thick on a mirror, with no reflection at its front, absorbs 11.7 by direct transitions. With only the radiative loss of a perfect absorber with that gap, a film's efficiency would be 18.8%. That is as uncertain as the absorption near the edge.", "Without the coupling, by the same functional and shift, absorption would reach 1 per μm at 2.54 eV, which is 0.11 eV above its band gap of 2.43 eV; the index at 589 nm would be 2.58; a film's efficiency would be 11.1%.", "Local fields, which are strong in a molecule or a molecular ion, would lower the index most along its bonds, and can halve the birefringence. The shift exceeds the unshifted direct gap with the coupling, so the strength of the absorption near the edge is uncertain. r²SCAN misplaces the f levels of Yb, so the transitions from or to them are unreliable.", "HSE06's own gap with the coupling is 1.85 eV, where this spectrum takes 2.05.", "The remaining notes are on the crystal's structure and ground state.", "The crystal lies 9 meV per atom above another structure of this formula, one built by analogy with a form of CaCN₂, in space group R-3m."]}, "run_times": {"this_property": ["r²SCAN single point (16 atoms, 48 k-points): 12 s on 4 vCPUs (Intel Xeon).", "HSE06 single point with band energies (16 atoms, 72 k-points, bands at 5 k-points): 87 s on 16 vCPUs (AMD EPYC).", "r²SCAN+SOC single point with band energies (16 atoms, 72 k-points, with a search for the band edges over many further k-points): 31 s on 16 vCPUs (Intel Xeon).", "r²SCAN+SOC single point with independent-particle optics (16 atoms, 120 k-points, 3,240-point k-mesh for the optics, 136 empty bands): 63 min on 32 vCPUs (Intel Xeon).", "r²SCAN single point with independent-particle optics (16 atoms, 120 k-points, 3,240-point k-mesh for the optics, 144 bands): 83 s on 16 vCPUs (Intel Xeon).", "r²SCAN single point with independent-particle optics (16 atoms, 140 k-points, 70-point k-mesh for the optics, 144 bands, k·p interpolation between the k-points): 1.9 min on 4 vCPUs (Intel Xeon).", "Together these used 34 vCPU-hours."]}}